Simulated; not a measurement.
{"formula": "MgHgSe2", "space_group": "Pmn2_1", "property": "Bader charges", "method": {"name": "r²SCAN+rVV10, with Bader's analysis of the density", "program": "our DFT code", "known_error": "In our tests on over 100 crystals, our DFT code's and VASP's mean charges of an element differed by 0.01 e in the median, and by about 0.3 e at most, in perchlorates, where our DFT code's match a calculation with all the electrons."}, "notes": ["Sites are numbered by element in the order of the structure's list, and are given only where an element's atoms differ by 0.05 e or more.", "A Bader charge is not an oxidation state: in a salt it's usually smaller, and in an alloy it also counts how the atoms share the space.", "Our own script averages the atoms' charges, and gives any maximum of the density on a bond between two like atoms of a non-metal or metalloid to those atoms.", "The values leave out spin–orbit coupling.", "The remaining notes are on the crystal's structure and ground state.", "Without spin–orbit coupling, a narrow gap in r²SCAN+rVV10 of a compound of Sb, Te, Hg or Tl can be too wide as well as too narrow."], "structure": {"cell": {"a": 4.28, "b": 8.49, "c": 6.04}, "sites": [["Mg", "2a", 0, 0.1226, 0], ["Hg", "2a", 0, 0.6329, 0.0058], ["Se", "2a", 0, 0.3696, 0.2439], ["Se", "2a", 0, 0.8865, 0.266]], "relaxed_in": "r²SCAN+rVV10", "starting_structure": "a calculated one from the Alexandria database"}, "values": {"mean_charges_e": {"Mg": 1.65, "Hg": 0.44, "Se": -1.04}, "charges_of_unlike_sites_e": {"Se1": -0.75, "Se2": -1.34}, "mean_basin_volumes_Å3": {"Mg": 6.8, "Hg": 27.0, "Se": 38.0}}, "ground_state": {"method": "r²SCAN+rVV10", "program": "our DFT code", "energy_above_hull_meV_per_atom": 35, "magnetic_order": "none"}, "run_times": {"this_property": ["Our DFT code, r²SCAN+rVV10 single point with Bader charges (8 atoms, 180 k-points): 25 s on 4 vCPUs (AMD EPYC)."]}}